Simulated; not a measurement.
{"formula": "Y3O4Br", "space_group": "Cmcm", "property": "lattice thermal conductivity", "of": {"temperature_K": 600}, "method": {"name": "the phonons' Boltzmann equation with three-phonon, four-phonon and isotope scattering, and wave-like tunnelling between branches, on forces from r²SCAN", "program": "The DFT code, phono3py 4.13 and FourPhonon 1.3, with our own scripts for the force constants", "known_error": "In our test of r²SCAN near 300 K on 44 crystals that are bonded in three dimensions, it lay typically 13% above single crystals' measured values and 50% above polycrystals', and one in ten was off by a factor of 2."}, "notes": ["The crystal is taken as perfectly ordered, and any mixing of its elements on one kind of site, as in a solid solution, would usually lower the conductivity, and greatly if their masses differ widely.", "The conductivity is a mean over directions, for the perfect lattice as it is at 0 K, whether or not that survives to this temperature.", "The force constants were fitted to the forces in 86 randomly displaced supercells, with Born charges found by perturbation theory with r²SCAN.", "The strongest bonds set the cubic forces' share, which says little of a loosely held atom.", "The carriers' medians are weighted by the heat that each mode carries, and that of the free path needn't be the product of the other two. These medians follow whichever modes still carry the heat, so more scattering can raise them.", "Branches are counted from the lowest at each wavevector.", "The phonons' mesh has 550 wavevectors, and a listed mode's share of the heat is that of all its equivalent wavevectors together. The modes nearest Γ also stand for the longer waves that the mesh misses, so their shares, and those of the lowest frequencies, depend on the mesh.", "Tunnelling between branches is in the conductivity, and is left out of the shares of the heat and of the medians.", "An element's sites are numbered in the order in which the structure lists them.", "Wavevectors q are in the reciprocal axes of the conventional cell. After ≡ comes the shortest equivalent one.", "The remaining notes are on the crystal's structure and ground state.", "The gap in r²SCAN is typically 20 to 30% too narrow, by our tests."], "values": {"conductivity_W_per_m_K": 3.1, "conductivity_by_axis_W_per_m_K": {"a": 3.9, "b": 2.2, "c": 3.3}, "isotopically_pure_conductivity_W_per_m_K": 3.1, "conductivity_in_100_nm_grains_W_per_m_K": 2.6, "conductivity_by_axis_within_one_100_nm_grain_W_per_m_K": {"a": 3.4, "b": 1.7, "c": 2.8}, "frequency_below_which_heat_is_carried_in_100_nm_grains_cm-1": {"50%": 115, "90%": 360}, "percent_of_heat_by_the_lowest_three_branches_in_100_nm_grains": 28, "lattice_thermal_diffusivity_mm2_per_s": 1.4, "isochoric_heat_capacity_MJ_per_m3_K": 2.27, "heat_carriers": {"median_free_path_nm": 5.0, "median_speed_km_per_s": 2.5, "median_lifetime_ps": 2.3, "percent_of_heat_capacity_that_carries_half_the_heat": 4.2}, "frequency_below_which_heat_is_carried_cm-1": {"50%": 93, "90%": 311}, "percent_of_heat_by_frequency_cm-1": {"0 to 50": 34, "50 to 100": 20, "100 to 150": 11, "150 to 200": 13, "200 to 250": 9, "250 to 300": 4, "300 to 350": 1, "350 to 400": 1, "400 to 450": 4, "over 450": 4}, "percent_of_heat_by_branch": {"1": 10, "2": 18, "3": 10, "4": 2, "5": 2, "6": 4, "7 to 48": 53}, "modes_that_carry_the_most_heat": [{"branch": 2, "at": "q = (0, 1/5, 1/5)", "equivalent_wavevectors": 4, "frequency_cm-1": 28, "speed_km_per_s": 3.4, "lifetime_ps": 56, "percent_of_heat": 3.8}, {"branch": 3, "at": "q = (0, 1/5, 0)", "equivalent_wavevectors": 2, "frequency_cm-1": 35, "speed_km_per_s": 6.1, "lifetime_ps": 23, "percent_of_heat": 2.8}, {"branch": 2, "at": "q = (1/11, 0, 0)", "equivalent_wavevectors": 2, "frequency_cm-1": 27, "speed_km_per_s": 3.4, "lifetime_ps": 46, "percent_of_heat": 2.5}, {"branch": 2, "at": "q = (1/11, 1/5, 0)", "equivalent_wavevectors": 4, "frequency_cm-1": 31, "speed_km_per_s": 3.2, "lifetime_ps": 28, "percent_of_heat": 2.0}, {"branch": 2, "at": "q = (0, 0, 1/5)", "equivalent_wavevectors": 2, "frequency_cm-1": 21, "speed_km_per_s": 3.6, "lifetime_ps": 42, "percent_of_heat": 1.8}, {"branch": 3, "at": "q = (0, 0, 1/5)", "equivalent_wavevectors": 2, "frequency_cm-1": 36, "speed_km_per_s": 5.4, "lifetime_ps": 18, "percent_of_heat": 1.7}, {"branch": 1, "at": "q = (1/11, 1/5, 1/5)", "equivalent_wavevectors": 8, "frequency_cm-1": 34, "speed_km_per_s": 3.7, "lifetime_ps": 9.0, "percent_of_heat": 1.5}, {"branch": 1, "at": "q = (1/11, 1/5, 0)", "equivalent_wavevectors": 4, "frequency_cm-1": 30, "speed_km_per_s": 3.4, "lifetime_ps": 18, "percent_of_heat": 1.5}], "heat_capacity_weighted_anharmonic_linewidth_percent_of_frequency": 3.3, "cubic_forces_at_classical_thermal_displacements_percent_of_harmonic": 21, "four_phonon_percent_of_heat_carrying_phonons_scattering": 15, "tunnelling_percent_of_conductivity": 12}, "structure": {"cell": {"a": 4.064, "b": 11.721, "c": 11.616}, "sites": [["Y", "4c", 0, 0.3819, 0.25], ["Y", "8f", 0, 0.3141, 0.603], ["O", "4c", 0, 0.5666, 0.25], ["O", "4c", 0, 0.809, 0.25], ["O", "8f", 0, 0.27, 0.0896], ["Br", "4a", 0, 0, 0]], "relaxed_in": "r²SCAN", "starting_structure": "a calculated one from the Materials Project"}, "ground_state": {"method": "r²SCAN", "program": "dft", "energy_above_hull_meV_per_atom": 0, "magnetic_order": "none"}, "notes_on_the_results": {"notes": ["The conductivity would be 21% higher without four-phonon scattering, and 2% lower in the relaxation-time approximation.", "Our own correction for the longest sound waves, which phono3py's mesh samples poorly, gives 8% of the conductivity.", "The grains' walls are taken to scatter every phonon. The conductivity in grains includes 0.39 W/(m K) of tunnelling, which was calculated again with the walls' scattering added to the modes' widths. The values by axis within one grain include tunnelling.", "Tunnelling isn't calculated again for the mean values without four-phonon scattering and with one isotope of each element, but is held at 0.38 W/(m K).", "By the fitted force constants, the lowest optical mode at Γ is 48 cm⁻¹, with 67% of its kinetic energy on Br and 27% on Y (14% on Y1 and 13% on Y2); and the lowest mode of the waves that double the cell, at the zone-boundary point q = (1, 0, 0) ≡ (0, 1, 0), is 33 cm⁻¹, moving the atoms mostly along a, with 84% of its kinetic energy on Y (53% on Y2 and 32% on Y1) and 16% on O. Under 40 cm⁻¹ the fit can be off by tens of cm⁻¹, and can hide a weak instability. A mode can be low because its atoms are heavy, so these shares needn't show which atom is held most loosely.", "A separate calculation of its harmonic spectrum, by frozen waves, found no imaginary mode at its own wavevectors."]}, "run_times": {"this_property": ["Drawing of randomly displaced supercells: 1 s on 4 vCPUs (AMD EPYC).", "r²SCAN single point, 22 runs: from 7 s (80 atoms, 4 k-points) to 18 s (80 atoms, 6 k-points) on 16 vCPUs (AMD EPYC), summing to 4.2 min.", "r²SCAN single point, 68 runs: from 9 s (48 atoms, 2 k-points) to 27 s (80 atoms, 2 k-points) on 4 vCPUs (AMD EPYC), summing to 22 min.", "r²SCAN DFPT permittivity and Born charges with their ground state (16 atoms, 40 k-points, further k-points of its own for the field's response): 18 s on 16 vCPUs (AMD EPYC).", "phono3py and FourPhonon, phonon Boltzmann transport with three-phonon scattering and randomly sampled four-phonon processes, after a fit of force constants to given forces (16 atoms, 550 three-phonon q-points): 3.4 min on 16 vCPUs (Intel Xeon).", "Together these used 3.5 vCPU-hours."]}}